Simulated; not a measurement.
{"formula": "(NH4)2MoCl6", "space_group": "C2/m", "property": "Bader charges", "method": {"name": "r²SCAN+U+rVV10 (U = 2.7 eV on Mo), with Bader's analysis of the density", "program": "our DFT code", "known_error": "In our tests on over 100 crystals, our DFT code's and VASP's mean charges of an element differed by 0.01 e in the median, and by about 0.3 e at most, in perchlorates, where our DFT code's match a calculation with all the electrons."}, "notes": ["Sites are numbered by element in the order of the structure's list, and are given only where an element's atoms differ by 0.05 e or more.", "A Bader charge is not an oxidation state: in a salt it's usually smaller, and in an alloy it also counts how the atoms share the space.", "Our own script averages the atoms' charges, and gives any maximum of the density on a bond between two like atoms of a non-metal or metalloid to those atoms.", "The remaining notes are on the crystal's structure and ground state.", "r²SCAN+U+rVV10 can choose the wrong magnetic order, or give one to a crystal that really has none.", "With a U, an order of the d orbitals can distort a crystal far more than it really does."], "caution": "The crystal's structure or ground state is in some doubt; see the notes after the results.", "structure": {"cell": {"a": 12.286, "b": 6.831, "c": 6.82, "beta": 123.71}, "sites": [["N", "4i", 0.2473, 0, 0.7463], ["H", "4i", 0.2649, 0, 0.6151], ["H", "4i", 0.3337, 0, 0.9089], ["H", "8j", 0.1949, 0.1228, 0.7305], ["Mo", "2a", 0, 0, 0], ["Cl", "4i", 0.2384, 0, 0.2501], ["Cl", "8j", 0.0055, 0.2463, 0.7597]], "relaxed_in": "r²SCAN+U+rVV10 (U = 2.7 eV on Mo)", "starting_structure": "a calculated one, made by putting other elements into a structure from the Materials Project or the Crystallography Open Database and relaxing it with the learned potential PET-OMat"}, "values": {"mean_charges_e": {"N": -1.14, "H": 0.49, "Mo": 2.01, "Cl": -0.62}, "charges_of_unlike_sites_e": {"Cl1": -0.65, "Cl2": -0.6}, "mean_basin_volumes_Å3": {"N": 14.8, "H": 2.9, "Mo": 12.2, "Cl": 28.8}}, "ground_state": {"method": "r²SCAN+U+rVV10", "program": "our DFT code", "energy_above_hull_meV_per_atom": 0, "magnetic_order": "antiferromagnetic"}, "notes_on_the_results": {"notes": ["The remaining notes are on the crystal's structure and ground state.", "The crystal's relaxation began in space group Fm-3m with 17 atoms in the primitive cell, and didn't keep that symmetry.", "The gap in r²SCAN+U+rVV10 may be too narrow, but a U on Mo or W can also open a gap in a crystal that is really a metal."]}, "run_times": {"this_property": ["Our DFT code, r²SCAN+U+rVV10 single point with Bader charges (34 atoms, 90 k-points, spin-polarised): 2.4 min on 16 vCPUs (Intel Xeon)."]}}